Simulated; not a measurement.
{"formula": "CsOH", "space_group": "Cmc2_1", "property": "relaxed structure and ground state", "method": {"name": "optB88-vdW", "program": "VASP 6.6.1", "in_general": "The crystal is relaxed with density functional theory in VASP, a plane-wave PAW code, using optB88-vdW, a nonlocal van der Waals functional, with spin. DFT starts from a learned potential's guess (PET-MAD or PET-OMat) where that lies near the starting structure, and from the starting structure too where the guess goes far. A few collinear magnetic orders are tried wherever a moment survives, and the relaxation keeps the starting symmetry unless such an order lowers it. All this is at 0 K, for perfectly ordered crystals, without zero-point energy, spin–orbit coupling or a Hubbard U. VASP gives the energies, forces and stresses, and our own optimiser moves the atoms and the cell, with the stress corrected for the finite cutoff.", "caveats": ["At room temperature it is in Cmcm, with each H in one of two places at random. This is an ordered model of it."]}, "values": {"volume_Å3_per_atom": 18.36, "density_g_per_cm3": 4.52, "formation_energy_eV_per_atom": -1.447, "band_gap_eV": 3.89, "least_direct_gap_eV": 3.89, "magnetic_order": "none"}, "structure": {"cell": {"a": 4.34, "b": 11.434, "c": 4.441}, "sites": [["Cs", "4a", 0, 0.1397, 0], ["O", "4a", 0, 0.4055, 0.0303], ["H", "4a", 0, 0.4661, 0.8737]], "relaxed_in": "optB88-vdW", "starting_structure": "a calculated one from the Materials Project", "before_relaxation": {"space_group": "Cmc2_1", "cell": {"a": 4.322, "b": 11.383, "c": 4.504}, "sites": [["Cs", "4a", 0, 0.1384, 0], ["O", "4a", 0, 0.4083, 0.0287], ["H", "4a", 0, 0.467, 0.8709]]}}, "notes_on_the_results": {"notes": ["Relaxed CsOH: space group Cmc2_1, 6 atoms in the primitive cell, 18.36 Å³ per atom, 4.52 g/cm³", "Neighbours: Cs has 7 O at 3.04 to 3.45 Å. O has 1 H at 0.98 Å and 7 Cs at 3.04 to 3.45 Å. H has 1 O at 0.98 Å, and faces 1 O at 2.12 Å (O–H···O 179°). The shortest Cs–Cs distance is 3.89 Å.", "The strongest bonds, judged by their lengths, form a three-dimensional network, which would be layers without the Cs–O bonds of 3.45 Å or more.", "Formation energy: −1.447 eV per atom, from bcc Cs (space group Im-3m), O₂ molecules and H₂ molecules.", "Magnetism: no moments survive from a start with parallel spins.", "Band gap (optB88-vdW): 3.89 eV, direct, at Γ."]}, "run_times": {"this_calculation": ["VASP, optB88-vdW single point, 2 runs (6 atoms): 24 s (48 k-points, spin-polarised, light settings) and 30 s (200 k-points) on 16 vCPUs (Intel Xeon).", "The learned potential PET-OMat, finite-difference Hessian to precondition DFT's relaxation (6 atoms): 9 s on 4 vCPUs (AMD EPYC).", "VASP, optB88-vdW relaxation (6 atoms, 48 k-points, 5 steps): 77 s on 16 vCPUs (Intel Xeon).", "VASP, optB88-vdW single point with band energies (6 atoms, 96 k-points, bands at 118 k-points): 40 s on 16 vCPUs (Intel Xeon).", "Together these used 46 vCPU-minutes."]}}